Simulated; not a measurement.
{"material": "amorphous SiO₂/largely crystalline HfO₂ with an oxide layer of 75% Zr and 25% Ti", "family": "dipole layers between amorphous silica and largely crystalline hafnia", "design": {"dopant": "Zr", "codopant": "Ti", "share": 25}, "added_cations_1e14_per_cm2": {"Ti": 1.81, "Zr": 5.44}, "method": "Learned potentials made this structure. NEP89 quenched the two films, and PET-MAD relaxed them, and then, with every mass set to 25 u, melted the middle of the stack at 5000 K, held it at 3200 K for 4.5 ps, cooled it to 1400 K in 9 ps and then to 100 K, and relaxed it. r²SCAN at 500 eV (PAW, Γ point, dipole correction) then relaxed it for up to 12 steps, towards 0.12 eV/Å. Atoms tagged 0 stayed where the potentials put them, and those tagged 2 moved as one body. The undoped stacks' and crystalline oxides' values were calculated beforehand in the DFT code, with the same PAW files. A threshold shift is the vacuum step of a blank, which is the same stack with a layer of HfO₂, less this stack's.", "check_against_measurements": "This method missed its check: for six elements, differences between mean shifts were 0.32 V off, where 0.25 was allowed and predicting no change gives 0.44. That supports a large change's direction, and not its size. The other quantities are unchecked. Measured with Ti alone, in other stacks: about +0.25 V for 1 nm of its oxide (Maeng et al., Applied Physics Letters 96, 082905, 2010). No measured shift was compared for Zr.", "limits": "There is no silicon channel, gate metal or fixed charge, and the layer was put at the interface by hand. The potentials have no explicit long-range electrostatics. PET-MAD's energies favour large dipoles more than r²SCAN's do, so it probably exaggerates differences between layers. The slab's free faces can set its gap. The melt's height is fixed by an assumed volume for each oxide, which the added thickness mostly repeats.", "note": "This is one small glass. Its step scatters from glass to glass by 0.6 to 1.2 V, depending on the layer, so only the mean of many is a prediction. A state's shares are as the DFT code divides it among the atoms, and another division would give other shares.", "zero_of_the_shifts": "The blank only adds HfO₂ to HfO₂, which should shift nothing, yet its vacuum step lies 0.26 ± 0.05 V from that of the stack with no layer, for an unknown cause. So the zero of these shifts is unsure by about that much, and those from the blank were mostly more negative than the measured ones. This layer's mean shift is negative from the blank and positive from the stack with no layer, so the calculation doesn't show which way it moves a threshold.", "threshold_shift_of_all_cells_V": {"mean": -0.047, "standard_error": 0.061, "cells": 127, "mean_from_the_stack_with_no_layer": 0.218}, "r2SCAN": {"vacuum_step_hafnia_less_silica_eV": -1.228, "slab_gap_eV": 3.569, "highest_filled_state_shares": {"Si": 0.0, "O": 0.94, "Hf": 0.06, "Zr": 0.0, "Ti": 0.0}, "lowest_empty_state_shares": {"Si": 0.01, "O": 0.24, "Hf": 0.02, "Zr": 0.1, "Ti": 0.64}, "threshold_shift_V": -0.168, "largest_force_left_eV_per_angstrom": 0.103, "dopants": {"Ti": {"effective_coordination_number": 3.89, "oxygen_bond_angstrom": 1.811, "share_of_its_oxygens_on_Si": 0.38, "share_of_its_oxygens_on_Hf": 0.12}, "Zr": {"effective_coordination_number": 4.75, "oxygen_bond_angstrom": 2.049, "share_of_its_oxygens_on_Si": 0.32, "share_of_its_oxygens_on_Hf": 0.4}}, "Si_O_Si_bridges": 44, "oxygens_on_one_Si": 8, "O_O_bonds": 0}, "structure_from_the_learned_potentials": {"cell_angstrom": [10.5, 10.5, 29.0], "elements": "Si O O Si O O O O O O O O O O Si O O O O Si O Si O Si O O O Si O O Si O Si Si O O O O O Si O O Si Si Si Si Si O O O O O O Si Si O O O Si Si Si Si O O O O O O Si Si O O O O Hf O O Hf Hf O O Hf O O O O O Hf Hf O O Hf Hf O O Hf O O O O O Hf O O O Hf Hf Hf O O Hf O O O Hf O O O O O O O O Hf O Hf Hf Hf Hf O O O O O O O O Hf Hf Hf Hf O O O Zr O O O O Ti Ti O O O O O Zr O Zr O Zr Zr O Zr O O O O", "tags": "100111110011010010000000101011011001100100010100000110010011110011111001221221222221111112221121211121212221121212221122112211212111221212221111111111111111111111111111", "positions_angstrom": [[5.708, 5.425, 9.889], [6.033, 1.217, 6.294], [3.886, 8.082, 8.61], [3.452, 4.636, 11.886], [0.928, 1.831, 11.748], [8.792, 6.77, 11.478], [10.238, 0.633, 9.628], [6.571, 4.068, 10.028], [4.447, 2.524, 8.021], [1.002, 2.716, 5.258], [1.928, 4.316, 11.275], [7.139, 1.562, 10.63], [8.086, 0.843, 7.98], [1.354, 7.899, 9.661], [3.244, 1.565, 8.551], [6.092, 9.52, 7.827], [2.933, 8.602, 11.579], [9.304, 9.105, 8.029], [6.905, 5.936, 6.023], [1.547, 9.244, 5.861], [5.449, 5.414, 8.273], [9.769, 4.477, 8.49], [0.288, 3.91, 7.39], [2.596, 6.413, 5.984], [6.917, 9.724, 12.359], [10.462, 9.365, 5.582], [8.09, 9.718, 10.123], [6.982, 0.121, 6.997], [3.508, 3.0, 12.351], [4.285, 5.025, 10.59], [2.14, 1.703, 5.872], [8.274, 3.506, 11.835], [4.714, 6.806, 13.749], [4.805, 9.402, 8.798], [7.857, 9.764, 5.928], [8.911, 3.253, 9.219], [8.948, 8.434, 17.998], [8.753, 5.523, 7.8], [1.642, 5.239, 5.386], [2.224, 2.689, 11.331], [5.622, 3.816, 6.122], [9.032, 7.354, 5.966], [8.516, 5.862, 6.236], [7.694, 0.197, 11.366], [4.952, 2.414, 6.47], [0.009, 0.584, 11.246], [9.152, 8.893, 6.394], [4.192, 6.049, 5.965], [2.104, 0.169, 5.32], [2.278, 7.878, 5.279], [9.487, 4.816, 5.375], [2.782, 1.963, 10.016], [0.61, 9.637, 11.595], [5.515, 5.344, 6.638], [2.284, 7.912, 8.362], [5.036, 9.592, 10.43], [2.138, 6.531, 7.539], [2.01, 1.713, 7.508], [8.974, 10.369, 8.938], [1.428, 8.319, 11.208], [10.132, 5.909, 11.372], [7.743, 3.067, 10.364], [3.814, 0.082, 8.388], [1.738, 9.137, 7.465], [10.332, 5.256, 9.885], [9.11, 0.683, 12.023], [6.273, 6.71, 10.659], [4.035, 0.193, 12.815], [4.316, 9.386, 11.906], [0.465, 4.179, 5.8], [3.65, 2.209, 5.523], [4.068, 7.173, 15.185], [7.358, 10.073, 23.676], [2.111, 3.062, 23.693], [7.869, 8.174, 19.69], [2.111, 10.067, 23.681], [4.554, 6.559, 23.742], [2.454, 8.276, 19.562], [5.983, 3.062, 22.202], [9.798, 3.066, 23.739], [7.358, 3.07, 23.669], [0.738, 10.068, 22.21], [9.8, 6.569, 23.733], [3.677, 10.272, 15.718], [8.588, 8.004, 14.05], [8.857, 3.011, 19.918], [3.554, 3.187, 19.776], [5.07, 3.082, 18.446], [7.828, 4.742, 19.655], [2.11, 6.569, 23.692], [4.554, 3.057, 23.737], [0.74, 3.069, 22.218], [2.339, 4.93, 19.67], [9.064, 4.503, 17.919], [10.123, 4.817, 21.924], [5.202, 10.25, 18.105], [2.147, 8.315, 21.73], [1.058, 9.96, 20.056], [6.321, 9.963, 19.814], [3.942, 1.415, 18.033], [7.395, 8.317, 21.725], [8.013, 5.334, 16.468], [10.121, 8.318, 21.918], [3.614, 6.49, 19.432], [2.15, 4.82, 21.737], [8.653, 8.318, 23.307], [3.402, 1.31, 23.315], [7.766, 1.267, 19.591], [9.769, 10.005, 16.189], [7.396, 4.825, 21.72], [2.516, 1.259, 19.577], [4.554, 10.06, 23.74], [9.427, 6.641, 16.006], [9.8, 10.068, 23.732], [8.65, 1.317, 23.304], [7.394, 1.318, 21.718], [8.888, 10.044, 19.917], [8.757, 6.462, 19.982], [10.122, 1.32, 21.92], [4.867, 1.31, 21.918], [6.614, 9.622, 16.764], [6.228, 6.763, 19.719], [4.872, 4.814, 21.927], [3.402, 8.309, 23.315], [6.265, 3.157, 20.103], [5.151, 6.44, 18.011], [8.65, 4.817, 23.307], [10.286, 10.011, 18.369], [5.984, 10.063, 22.207], [1.028, 3.029, 20.094], [6.408, 1.524, 18.114], [0.481, 2.942, 16.294], [2.146, 1.322, 21.73], [4.87, 8.311, 21.924], [1.16, 1.181, 18.1], [7.36, 6.568, 23.686], [3.992, 4.709, 17.438], [0.741, 6.568, 22.215], [5.989, 6.564, 22.212], [3.406, 4.81, 23.32], [10.384, 2.975, 18.406], [9.386, 2.096, 14.156], [1.564, 0.752, 14.311], [1.187, 6.61, 20.117], [8.158, 8.583, 16.083], [3.704, 5.688, 13.074], [0.795, 7.006, 11.96], [9.189, 1.293, 18.06], [3.603, 10.003, 19.638], [8.981, 3.682, 13.443], [3.318, 1.029, 14.397], [1.539, 8.683, 17.775], [1.36, 4.494, 18.01], [4.974, 8.172, 12.818], [1.383, 5.473, 15.092], [6.261, 6.357, 13.702], [0.06, 6.847, 14.342], [3.303, 2.664, 15.224], [0.019, 1.202, 15.437], [10.162, 5.066, 12.842], [2.812, 8.538, 16.072], [7.206, 7.618, 12.359], [6.502, 4.675, 17.983], [2.215, 4.127, 16.178], [6.819, 6.939, 16.786], [7.992, 4.359, 14.768], [1.327, 8.244, 14.772], [4.252, 8.293, 17.726]]}, "structure_after_r2SCAN": {"cell_angstrom": [10.5, 10.5, 29.0], "elements": "Si O O Si O O O O O O O O O O Si O O O O Si O Si O Si O O O Si O O Si O Si Si O O O O O Si O O Si Si Si Si Si O O O O O O Si Si O O O Si Si Si Si O O O O O O Si Si O O O O Hf O O Hf Hf O O Hf O O O O O Hf Hf O O Hf Hf O O Hf O O O O O Hf O O O Hf Hf Hf O O Hf O O O Hf O O O O O O O O Hf O Hf Hf Hf Hf O O O O O O O O Hf Hf Hf Hf O O O Zr O O O O Ti Ti O O O O O Zr O Zr O Zr Zr O Zr O O O O", "tags": "100111110011010010000000101011011001100100010100000110010011110011111001221221222221111112221121211121212221121212221122112211212111221212221111111111111111111111111111", "positions_angstrom": [[5.722, 5.398, 9.871], [6.033, 1.217, 6.294], [3.886, 8.082, 8.61], [3.563, 4.542, 11.849], [0.938, 1.817, 11.763], [8.946, 6.814, 11.189], [10.242, 0.619, 9.64], [6.531, 4.011, 10.074], [4.447, 2.524, 8.021], [1.002, 2.716, 5.258], [1.985, 4.282, 11.358], [7.145, 1.522, 10.618], [8.086, 0.843, 7.98], [1.365, 7.941, 9.66], [3.244, 1.565, 8.551], [6.092, 9.52, 7.827], [3.043, 8.609, 11.544], [9.304, 9.105, 8.029], [6.905, 5.936, 6.023], [1.547, 9.244, 5.861], [5.449, 5.414, 8.273], [9.769, 4.477, 8.49], [0.288, 3.91, 7.39], [2.596, 6.413, 5.984], [6.943, 9.665, 12.342], [10.462, 9.365, 5.582], [8.108, 9.692, 10.115], [6.982, 0.121, 6.997], [3.624, 2.904, 12.249], [4.264, 5.047, 10.519], [2.14, 1.703, 5.872], [8.394, 3.414, 11.754], [5.009, 6.621, 13.68], [4.805, 9.402, 8.798], [7.857, 9.764, 5.928], [8.876, 3.26, 9.169], [9.436, 8.27, 17.665], [8.753, 5.523, 7.8], [1.642, 5.239, 5.386], [2.251, 2.65, 11.341], [5.622, 3.816, 6.122], [9.032, 7.354, 5.966], [8.516, 5.862, 6.236], [7.702, 0.164, 11.357], [4.952, 2.414, 6.47], [0.03, 0.56, 11.253], [9.152, 8.893, 6.394], [4.192, 6.049, 5.965], [2.104, 0.169, 5.32], [2.278, 7.878, 5.279], [9.487, 4.816, 5.375], [2.739, 1.928, 10.003], [0.695, 9.642, 11.617], [5.515, 5.344, 6.638], [2.284, 7.912, 8.362], [5.149, 9.515, 10.396], [2.138, 6.531, 7.539], [2.01, 1.713, 7.508], [8.978, 10.366, 8.934], [1.533, 8.346, 11.2], [10.246, 5.91, 11.256], [7.74, 3.028, 10.328], [3.814, 0.082, 8.388], [1.738, 9.137, 7.465], [10.474, 5.183, 9.82], [9.124, 0.617, 12.023], [6.34, 6.668, 10.617], [4.303, 0.137, 12.726], [4.488, 9.279, 11.884], [0.465, 4.179, 5.8], [3.65, 2.209, 5.523], [4.486, 6.846, 15.204], [7.928, 9.897, 23.313], [2.68, 2.886, 23.33], [8.37, 7.989, 19.333], [2.68, 9.89, 23.318], [5.124, 6.383, 23.379], [3.023, 8.126, 19.243], [6.553, 2.886, 21.839], [10.368, 2.89, 23.376], [7.928, 2.893, 23.306], [1.308, 9.891, 21.846], [10.369, 6.393, 23.37], [4.17, 10.125, 15.567], [8.87, 7.919, 13.769], [9.389, 2.838, 19.558], [4.095, 3.016, 19.479], [5.561, 2.925, 18.125], [8.333, 4.58, 19.302], [2.68, 6.393, 23.329], [5.124, 2.881, 23.374], [1.31, 2.892, 21.855], [2.907, 4.779, 19.315], [9.512, 4.32, 17.547], [10.693, 4.64, 21.561], [5.665, 10.124, 17.767], [2.716, 8.138, 21.366], [1.593, 9.792, 19.703], [6.857, 9.796, 19.443], [4.42, 1.285, 17.703], [7.965, 8.14, 21.361], [8.392, 5.208, 16.193], [10.691, 8.142, 21.555], [4.18, 6.347, 19.202], [2.719, 4.643, 21.373], [9.223, 8.141, 22.943], [3.972, 1.133, 22.952], [8.287, 1.105, 19.207], [10.246, 9.771, 15.854], [7.966, 4.648, 21.357], [3.008, 1.11, 19.226], [5.123, 9.883, 23.377], [9.802, 6.494, 15.682], [10.369, 9.891, 23.369], [9.219, 1.141, 22.94], [7.963, 1.141, 21.355], [9.419, 9.91, 19.549], [9.288, 6.283, 19.589], [10.692, 1.144, 21.556], [5.436, 1.134, 21.555], [7.036, 9.505, 16.398], [6.762, 6.583, 19.396], [5.442, 4.637, 21.564], [3.972, 8.133, 22.952], [6.813, 2.975, 19.74], [5.596, 6.304, 17.7], [9.22, 4.64, 22.944], [10.792, 9.822, 18.033], [6.554, 9.887, 21.844], [1.579, 2.845, 19.729], [6.896, 1.372, 17.762], [1.0, 2.859, 16.01], [2.716, 1.146, 21.367], [5.44, 8.134, 21.561], [1.643, 1.005, 17.733], [7.93, 6.392, 23.322], [4.404, 4.583, 17.234], [1.31, 6.391, 21.852], [6.559, 6.387, 21.849], [3.975, 4.634, 22.957], [10.894, 2.857, 18.078], [9.747, 2.056, 14.03], [1.946, 0.657, 14.269], [1.746, 6.445, 19.761], [8.571, 8.461, 15.77], [3.987, 5.495, 13.065], [0.932, 6.976, 11.889], [9.698, 1.155, 17.604], [4.126, 9.885, 19.335], [9.18, 3.59, 13.317], [3.699, 0.92, 14.324], [2.009, 8.495, 17.471], [1.813, 4.416, 17.706], [5.058, 8.041, 12.824], [1.758, 5.302, 14.739], [6.564, 6.25, 13.525], [0.507, 6.71, 14.117], [3.843, 2.579, 15.067], [0.338, 1.103, 15.312], [10.227, 5.08, 12.712], [3.246, 8.399, 15.836], [7.417, 7.583, 12.22], [6.944, 4.541, 17.654], [2.679, 4.035, 15.887], [7.264, 6.849, 16.545], [8.087, 4.134, 14.601], [1.86, 8.085, 14.462], [4.683, 8.162, 17.518]]}, "run_times": ["melt and quench of 2 cells with the learned potential PET-MAD, 64 runs (168 atoms): 2,771 to 4,837 s each on 4 vCPUs (AMD EPYC, Intel Xeon).", "r²SCAN relaxation, 128 runs (168 atoms): 106 to 725 s each on 16 vCPUs (AMD EPYC, Intel Xeon).", "HSE06 single point, 4 runs (168 atoms): 511 to 561 s each on 16 vCPUs (AMD EPYC)."]}